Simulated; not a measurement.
{"formula": "BaYBS4", "space_group": "P2_1/m", "property": "electronic permittivity and Born charges", "method": {"name": "HSE06 perturbation theory, with the ions held, on the structure from r²SCAN", "program": "dft", "known_error": "In our tests of HSE06 on 19 crystals without moments, the electronic permittivity was typically 2% from the measured one, and at worst 35% too low."}, "notes": ["The indices and the reflectance, at normal incidence, hold well below the gap and above the vibrations, and the polarisability is by Clausius and Mossotti's relation. A single permittivity is a mean over directions, and the single index and the reflectance follow from the mean electronic permittivity. The principal indices are listed lowest first, and the birefringence is their spread.", "Tensors have x along a and y in the plane of a and b, and a Born tensor is that of the atom at its site's listed position, with a row for each direction of the field. An element's sites are numbered in the structure's order.", "The remaining notes are on the crystal's structure and ground state.", "The gap in r²SCAN is typically 20 to 30% too narrow, by our tests."], "caution": "Some of these results are doubtful; see the notes after them.", "structure": {"cell": {"a": 6.126, "b": 6.415, "c": 8.344, "beta": 108.53}, "sites": [["Ba", "2e", 0.2181, 0.25, 0.4262], ["Y", "2e", 0.2715, 0.25, 0.9491], ["B", "2e", 0.7096, 0.25, 0.8168], ["S", "2e", 0.8937, 0.25, 0.0534], ["S", "2e", 0.8946, 0.25, 0.6628], ["S", "4f", 0.4916, 0.5098, 0.2249]], "relaxed_in": "r²SCAN", "starting_structure": "a calculated one from the Alexandria database"}, "values": {"electronic_permittivity": 5.2, "refractive_index": 2.28, "principal_refractive_indices": [2.228, 2.292, 2.32], "birefringence": 0.092, "reflectance_below_the_gap": 0.152, "electronic_polarisability_Å3_per_formula_unit": 21.6, "electronic_permittivity_tensor": [[5.32, 0, -0.14], [0, 5.25, 0], [-0.14, 0, 5.02]], "born_charges_e": [{"site": "Ba", "mean": 2.97, "tensor": [[2.5, 0, -0.08], [0, 2.67, 0], [-0.2, 0, 3.75]]}, {"site": "Y", "mean": 3.59, "tensor": [[4.3, 0, -0.27], [0, 3.66, 0], [-0.03, 0, 2.82]]}, {"site": "B", "mean": 1.59, "tensor": [[1.82, 0, -0.06], [0, 1.47, 0], [-0.26, 0, 1.48]]}, {"site": "S1", "mean": -2.13, "tensor": [[-2.29, 0, -0.23], [0, -1.9, 0], [-0.26, 0, -2.19]]}, {"site": "S2", "mean": -2.13, "tensor": [[-2.5, 0, 0.33], [0, -1.64, 0], [0.41, 0, -2.25]]}, {"site": "S3", "mean": -1.95, "tensor": [[-1.91, -0.08, 0.16], [-0.19, -2.12, -0.13], [0.17, -0.09, -1.8]]}]}, "ground_state": {"method": "r²SCAN", "program": "dft", "energy_above_hull_meV_per_atom": 35, "magnetic_order": "none"}, "notes_on_the_results": {"notes": ["The structure's stability wasn't tested in HSE06. In r²SCAN a vibration at Γ is imaginary, at 80i cm⁻¹."]}, "run_times": {"this_property": ["HSE06 single point (14 atoms, 18 k-points): 10 s on 16 vCPUs (AMD EPYC).", "HSE06 DFPT permittivity and Born charges with their ground state (14 atoms, 18 k-points, further k-points of its own for the field's response): 1.7 min on 16 vCPUs (AMD EPYC).", "Together these used 29 vCPU-minutes."]}}